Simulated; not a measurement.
{"title": "Bi in place of Sb, by its depth in GaSb(110)", "sort": "surface segregation", "process": "epitaxy on GaSb from the vapour, or its doping, pretreatment or contamination", "equation": "Bi (deep) + Sb (shallow) → Bi (shallow) + Sb (deep)", "surface": "GaSb(110): unreconstructed, and the face of cleavage rather than the usual one of growth. It is clean.", "series": [{"series": "surface segregation, as the dopant changes (its sublattice: anion sites; crystal: GaSb; face: (110); cover: none)", "what_changes": "the dopant", "here": "Bi"}, {"series": "surface segregation, as the crystal changes (dopant: Bi; its sublattice: anion sites; face: (110); cover: none)", "what_changes": "the crystal", "here": "GaSb"}], "method": {"slab": "The slab has 9 atomic layers, and was built at the bulk's r²SCAN+rVV10 lattice constants. Its lowest layer is held, as is the underside's ending of H. The top's reconstruction and cover were chosen, and weren't tested against others. The dopant was relaxed from the lattice's sites. No other form, such as an interstitial, was searched for. For this record DFT relaxed all but the 24 held atoms of the slab's 120 (BiGa₅₄Sb₅₃H₁₂), in a periodic cell of 12.95 by 12.21 Å at 90° (1.58 nm²) that is 32.5 Å high.", "dft": "Plane-wave PAW DFT in our DFT code, with a cutoff of 510 eV (around which the plane waves fade out), a 2×2 mesh of k-points shifted from Γ by 0.5 and 0.5 of a step, Gaussian smearing of 0.02 eV and a dipole correction. Structures were converged on r²SCAN+rVV10's own forces, to 0.03 eV/Å unless a doubt says otherwise, by our optimiser, in which a learned potential only chooses the next point. Each energy is then a single point with a search for lower electronic states, magnetic ones included. The values in HSE06-D3(BJ), rev-vdW-DF2 and RPBE are such single points on r²SCAN+rVV10's structures, and not those methods' own minima or saddles. RPBE has no dispersion term, so can put a state that dispersion binds, as it does a large adsorbed molecule, far too high.", "search": "Each slab was relaxed by DFT from the built lattice, with no search for rebuilt forms, so a lower form may exist."}, "known_errors": ["This sort of step missed our check against measurements. Against 6 measured segregation enthalpies on Si(001) and Ge(001), r²SCAN+rVV10 was off by 0.29 eV on average (53% of their mean size), and too low in 4. On the same structures the error was 0.30 eV (53%) in HSE06-D3(BJ), 0.26 eV (47%) in rev-vdW-DF2, 0.28 eV (51%) in RPBE. Of 9 differences over 0.3 eV between those cases, r²SCAN+rVV10 had the right sign in 8, and was off by 0.39 eV (72%) on average. The references are all one laboratory's, from growth that may not have reached equilibrium, and no compound was checked.", "On our structures, mostly of non-metals, VASP's single points repeated 133 of r²SCAN+rVV10's barriers to 0.008 eV on average (1% of their mean size), and 159 reaction energies to 0.012 eV (1%). A finer k-mesh moved such values by under 0.01 eV on average (under 1%), and by 0.17 eV at most.", "Segregation energies can depend more on the k-mesh than that average, where the dopant gives a carrier. A dopant can also give its carrier to the surface's own states, and its energy then needn't have levelled off by the deep reference's layer.", "Energies are electronic ones, extrapolated to no smearing, with no zero-point, thermal or entropy terms and no spin–orbit coupling. They hold for this slab and coverage, and the slab's size wasn't varied for this case."], "values": [{"quantity": "segregation energy to the top atomic layer", "definition": "The neutral slab's energy with the Bi atom there, less that with it in the sixth atomic layer, so it's negative where the shallower site is favoured. There is one Bi atom to 158 Å² of the face, so neither state is the dilute bulk's.", "eV": {"r²SCAN+rVV10": -0.3, "HSE06-D3(BJ)": -0.3, "rev-vdW-DF2": -0.29, "RPBE": -0.31}, "agreement": "The slab's 3 methods with dispersion agree on the sign, and span 0.01 eV, or 3% of r²SCAN+rVV10's value. RPBE, without dispersion, has the same sign as r²SCAN+rVV10."}, {"quantity": "segregation energy to the second atomic layer", "definition": "As for the value before, at this site.", "eV": {"r²SCAN+rVV10": -0.03, "HSE06-D3(BJ)": -0.02, "rev-vdW-DF2": -0.04, "RPBE": -0.04}, "agreement": "The slab's 3 methods with dispersion agree on the sign, and span 0.02 eV."}, {"quantity": "segregation energy to the third atomic layer", "definition": "As for the value before, at this site.", "eV": {"r²SCAN+rVV10": -0.03, "HSE06-D3(BJ)": -0.03, "rev-vdW-DF2": -0.04, "RPBE": -0.05}, "agreement": "The slab's 3 methods with dispersion agree on the sign, and span 0.01 eV."}, {"quantity": "segregation energy to the fourth atomic layer", "definition": "As for the value before, at this site.", "eV": {"r²SCAN+rVV10": -0.01, "HSE06-D3(BJ)": -0.01, "rev-vdW-DF2": -0.01, "RPBE": -0.01}, "agreement": "The slab's 3 methods with dispersion agree on the sign, and span 0.00 eV."}], "states": {"about": "All of these are r²SCAN+rVV10's, unless a key names another method. An atom's number is its place in the cell, and a bonded neighbour is any atom within about 1.3 times the sum of the covalent radii, which at a saddle can be a mere contact. A slab's gap and edges are those of the whole thin slab at its k-points, surface states and underside included, so they aren't the material's own. Those points omit Γ, so they can overstate even the slab's gap, and serve only to compare states. The dipole is the whole cell's, and is positive where its positive end is on top.", "each": [{"state": "Bi in the top atomic layer", "formula": "BiGa₅₄Sb₅₃H₁₂", "forms_relaxed_by_dft": 1, "bonded_neighbours_Å": {"Bi4": "Ga7 2.70, Ga8 2.70, Ga16 2.76"}, "bader_charges_e": {"Bi4": -0.17}, "gap_eV": {"r²SCAN+rVV10": 1.15, "HSE06-D3(BJ)": 1.49}, "band_edges_from_the_vacuum_eV": {"r²SCAN+rVV10": {"highest_filled": -4.85, "lowest_empty": -3.7}, "HSE06-D3(BJ)": {"highest_filled": -4.98, "lowest_empty": -3.49}}, "dipole_e_Å": 0.06, "positions_Å": "Bi4 2.16 4.25 25.05; Ga7 -0.02 5.58 24.18; Ga8 4.34 5.58 24.18; Ga16 2.16 3.00 22.59"}, {"state": "Bi in the second atomic layer", "formula": "BiGa₅₄Sb₅₃H₁₂", "forms_relaxed_by_dft": 1, "bonded_neighbours_Å": {"Bi20": "Ga8 2.69, Ga22 2.72, Ga23 2.72, Ga32 2.72"}, "bader_charges_e": {"Bi20": -0.29}, "gap_eV": {"r²SCAN+rVV10": 1.12, "HSE06-D3(BJ)": 1.46}, "band_edges_from_the_vacuum_eV": {"r²SCAN+rVV10": {"highest_filled": -4.89, "lowest_empty": -3.77}, "HSE06-D3(BJ)": {"highest_filled": -5.02, "lowest_empty": -3.56}}, "dipole_e_Å": 0.02, "positions_Å": "Ga8 4.32 5.50 24.23; Bi20 4.32 7.57 22.51; Ga22 2.11 9.15 22.61; Ga23 6.53 9.15 22.61; Ga32 4.32 5.99 20.30"}, {"state": "Bi in the third atomic layer", "formula": "BiGa₅₄Sb₅₃H₁₂", "forms_relaxed_by_dft": 1, "bonded_neighbours_Å": {"Bi28": "Ga31 2.71, Ga32 2.71, Ga40 2.71, Ga16 2.74"}, "bader_charges_e": {"Bi28": -0.29}, "gap_eV": {"r²SCAN+rVV10": 1.13, "HSE06-D3(BJ)": 1.47}, "band_edges_from_the_vacuum_eV": {"r²SCAN+rVV10": {"highest_filled": -4.89, "lowest_empty": -3.76}, "HSE06-D3(BJ)": {"highest_filled": -5.02, "lowest_empty": -3.55}}, "dipole_e_Å": 0.01, "positions_Å": "Ga16 2.16 2.96 22.68; Bi28 2.16 4.46 20.39; Ga31 -0.04 6.04 20.32; Ga32 4.36 6.04 20.32; Ga40 2.16 2.93 18.15"}, {"state": "Bi in the fourth atomic layer", "formula": "BiGa₅₄Sb₅₃H₁₂", "forms_relaxed_by_dft": 1, "bonded_neighbours_Å": {"Bi44": "Ga56 2.70, Ga32 2.70, Ga47 2.70, Ga46 2.70"}, "bader_charges_e": {"Bi44": -0.29}, "gap_eV": {"r²SCAN+rVV10": 1.13, "HSE06-D3(BJ)": 1.46}, "band_edges_from_the_vacuum_eV": {"r²SCAN+rVV10": {"highest_filled": -4.89, "lowest_empty": -3.76}, "HSE06-D3(BJ)": {"highest_filled": -5.02, "lowest_empty": -3.55}}, "dipole_e_Å": 0.01, "positions_Å": "Ga32 4.32 5.97 20.38; Bi44 4.32 7.54 18.18; Ga46 2.11 9.10 18.20; Ga47 6.52 9.10 18.20; Ga56 4.32 5.97 15.98"}, {"state": "Bi in the sixth atomic layer", "formula": "BiGa₅₄Sb₅₃H₁₂", "forms_relaxed_by_dft": 1, "bonded_neighbours_Å": {"Bi68": "Ga80 2.70, Ga56 2.70, Ga70 2.70, Ga71 2.70"}, "bader_charges_e": {"Bi68": -0.29}, "gap_eV": {"r²SCAN+rVV10": 1.14, "HSE06-D3(BJ)": 1.47}, "band_edges_from_the_vacuum_eV": {"r²SCAN+rVV10": {"highest_filled": -4.89, "lowest_empty": -3.76}, "HSE06-D3(BJ)": {"highest_filled": -5.02, "lowest_empty": -3.55}}, "dipole_e_Å": 0.01, "positions_Å": "Ga56 4.32 5.97 16.08; Bi68 4.32 7.54 13.88; Ga70 2.11 9.10 13.86; Ga71 6.52 9.10 13.86; Ga80 4.32 5.98 11.69"}]}, "run_times": ["r²SCAN+rVV10 relaxation in our DFT code, with the learned potential PET-MAD choosing the steps, 5 runs (120 atoms): 260 to 452 s each on 16 vCPUs (Intel Xeon).", "r²SCAN+rVV10 single point in our DFT code, with a search for lower electronic states, 5 runs (120 atoms): 310 to 587 s each on 16 vCPUs (AMD EPYC, AMD EPYC 9755, Intel Xeon).", "rev-vdW-DF2 single point in our DFT code, with a search for lower electronic states, 5 runs (120 atoms): 508 to 625 s each on 16 vCPUs (AMD EPYC 9755).", "RPBE single point in our DFT code, with a search for lower electronic states, 5 runs (120 atoms): 270 to 492 s each on 16 vCPUs (AMD EPYC, AMD EPYC 9755, Intel Xeon).", "HSE06-D3(BJ) single point in our DFT code, with a search for lower electronic states, 5 runs (120 atoms): 41 to 44 s each on one H100."]}